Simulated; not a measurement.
{"formula": "Ba2CoSbO6", "space_group": "I4/mmm", "property": "phonon spectrum", "method": {"name": "harmonic phonons by finite displacements in r²SCAN+U", "program": "The DFT code for the forces and phonopy 4.13 for the interpolation, with our own scripts for the force constants and sums", "known_error": "In our tests of r²SCAN on magnetic insulators, mostly with a U, the highest optical frequency at Γ, without any longitudinal shift, was typically 1% from the measured one and at worst 35% (17 crystals), and the entropy, which lacks the spins' part, up to 22% too low (4)."}, "notes": ["The force constants are from frozen waves at 4 distinct wavevectors, on a superlattice that is at least 11 Å across.", "The LO–TO splitting is from Born charges and ε∞ found by perturbation theory with PBEsol+U, on the crystal as relaxed in PBEsol+U, with a U of 3.32 eV on Co, so the longitudinal modes and the highest frequency are less sure than the rest.", "The sums over the modes are given whether or not the crystal survives to each temperature, and leave out anharmonicity, thermal expansion and the spins' part.", "An instability between the calculated wavevectors could be missed, as could a weak one to a uniform strain.", "The Debye temperature is that of a Debye spectrum with the same mean frequency, and can lie far from the usual one, which rests on the sound waves.", "The dispersion's lines are in the reciprocal axes of the conventional cell, and run from Γ up to the wave that doubles the primitive cell. A point with * is interpolated, which is least sure for the lowest branches, and can make a real mode imaginary. At ζ = 0 the longitudinal modes have their shift for that direction.", "Wavevectors q are in the reciprocal axes of the conventional cell.", "The values leave out spin–orbit coupling.", "The remaining notes are on the crystal's structure and ground state.", "In our tests on oxides, the gap in r²SCAN with a U missed measured ones by 0.5 eV on average, and was about as often too wide as too narrow.", "r²SCAN+U can choose the wrong magnetic order, or give one to a crystal that really has none."], "caution": "Some of these results are doubtful; see the notes after them.", "values": {"has_imaginary_modes": false, "highest_frequency_cm-1": 710, "optical_frequencies_at_gamma_cm-1": [123, 123, 133, 145, 146, 146, 150, 150, 151, 190, 190, 241, 260, 271, 271, 315, 315, 327, 366, 372, 372, 451, 469, 554, 576, 576, 709], "frequencies_at_zone_boundary_cm-1": {"q = (1/2, 0, 1/2)": [90, 91, 91, 105, 109, 114, 160, 168, 169, 188, 200, 202, 211, 222, 232, 280, 289, 302, 317, 336, 339, 353, 408, 417, 504, 506, 528, 559, 691, 699], "q = (1/2, 1/2, 0)": [91, 100, 101, 103, 108, 140, 145, 145, 146, 169, 184, 192, 235, 260, 268, 274, 291, 298, 315, 335, 345, 350, 416, 431, 450, 549, 577, 577, 636, 693], "q = (0, 0, 1)": [94, 94, 100, 103, 103, 143, 143, 153, 157, 182, 204, 204, 266, 282, 282, 294, 294, 295, 314, 314, 349, 349, 409, 427, 475, 558, 572, 572, 659, 672]}, "dispersion_cm-1": {"(ζ, 0, 0)": {"ζ = 0": [0, 0, 0, 123, 123, 133, 145, 145, 145, 150, 151, 155, 190, 241, 250, 260, 271, 272, 315, 327, 366, 372, 372, 405, 451, 469, 554, 576, 654, 709], "ζ = 1/2*": [63, 85, 106, 114, 115, 128, 143, 148, 156, 174, 199, 209, 212, 214, 271, 271, 282, 307, 314, 318, 355, 356, 402, 420, 500, 505, 552, 561, 662, 704], "ζ = 1": [94, 94, 100, 103, 103, 143, 143, 153, 157, 182, 204, 204, 266, 282, 282, 294, 294, 295, 314, 314, 349, 349, 409, 427, 475, 558, 572, 572, 659, 672]}, "(ζ, ζ, 0)": {"ζ = 0": [0, 0, 0, 123, 123, 133, 145, 145, 145, 150, 151, 155, 190, 241, 250, 260, 271, 272, 315, 327, 366, 372, 372, 405, 451, 469, 554, 576, 654, 709], "ζ = 1/4*": [67, 67, 97, 113, 114, 117, 142, 148, 158, 158, 172, 199, 211, 215, 256, 271, 280, 285, 321, 321, 362, 365, 395, 416, 453, 516, 551, 576, 649, 707], "ζ = 1/2": [91, 100, 101, 103, 108, 140, 145, 145, 146, 169, 184, 192, 235, 260, 268, 274, 291, 298, 315, 335, 345, 350, 416, 431, 450, 549, 577, 577, 636, 693]}, "(0, 0, ζ)": {"ζ = 0": [0, 0, 0, 123, 123, 133, 145, 145, 147, 150, 150, 151, 190, 190, 260, 271, 271, 315, 315, 327, 366, 372, 372, 393, 451, 469, 576, 576, 666, 709], "ζ = 1/2*": [79, 79, 109, 109, 118, 119, 146, 146, 168, 185, 185, 197, 228, 228, 273, 278, 281, 281, 316, 316, 366, 366, 397, 398, 470, 493, 573, 573, 667, 701], "ζ = 1": [94, 94, 100, 103, 103, 143, 143, 153, 157, 182, 204, 204, 266, 282, 282, 294, 294, 295, 314, 314, 349, 349, 409, 427, 475, 558, 572, 572, 659, 672]}}, "density_of_states": {"bin_width_cm-1": 40, "percent_of_modes": [0, 2, 15, 9, 12, 7, 7, 11, 8, 2, 6, 2, 4, 4, 4, 0, 3, 4]}, "mean_frequency_cm-1": 296, "mean_frequency_by_element_cm-1": {"Ba": 117, "Co": 212, "Sb": 235, "O": 379}, "debye_temperature_of_the_mean_frequency_K": 567, "widest_gap_cm-1": 59, "branch_groups": [{"branches": 24, "range_cm-1": [0, 431], "kinetic_energy_percent": {"O": 51, "Ba": 25, "Co": 12, "Sb": 12}}, {"branches": 4, "range_cm-1": [450, 577], "kinetic_energy_percent": {"O": 94}}, {"branches": 2, "range_cm-1": [636, 710], "kinetic_energy_percent": {"O": 96}}], "zero_point_energy_meV_per_atom": 55.0, "vibrational_free_energy_meV_per_atom": {"50 K": 55, "100 K": 53, "200 K": 42, "298 K": 22, "600 K": -77, "1000 K": -265}, "vibrational_entropy_J_per_K_mol_atoms": {"50 K": 1.5, "100 K": 6.1, "200 K": 15.5, "298 K": 23.1, "600 K": 38.7, "1000 K": 51.0}, "isochoric_heat_capacity_J_per_K_mol_atoms": {"50 K": 3.7, "100 K": 9.9, "200 K": 17.2, "298 K": 20.6, "600 K": 23.6, "1000 K": 24.5}, "isochoric_specific_heat_at_298_K_J_per_g_K": 0.373, "mean_on_site_force_constant_N_per_m": {"Ba": 125, "Co": 193, "Sb": 515, "O": 159}, "rms_displacement_along_one_axis_at_298_K_Å": {"Ba": 0.072, "Co": 0.073, "Sb": 0.052, "O": 0.083}, "rms_displacement_along_one_axis_at_0_K_Å": {"Ba": 0.034, "Co": 0.041, "Sb": 0.028, "O": 0.058}, "rms_displacement_by_axis_at_298_K_Å": {"Ba": {"c": 0.071, "perpendicular to c": 0.072}, "Co": {"c": 0.054, "perpendicular to c": 0.082}, "Sb": {"c": 0.052, "perpendicular to c": 0.053}, "O": {"c": 0.081, "perpendicular to c": 0.083}}}, "structure": {"cell": {"a": 5.831, "c": 7.86}, "sites": [["Ba", "4d", 0, 0.5, 0.25], ["Co", "2a", 0, 0, 0], ["Sb", "2b", 0, 0, 0.5], ["O", "4e", 0, 0, 0.2395], ["O", "8h", 0.2599, 0.2599, 0]], "relaxed_in": "r²SCAN+U (U = 2.3 eV on Co)", "starting_structure": "a calculated one from the Alexandria database"}, "ground_state": {"method": "r²SCAN+U", "program": "dft", "energy_above_hull_meV_per_atom": 10, "magnetic_order": "antiferromagnetic", "kind_of_order_is_decided_in_this_method": false}, "notes_on_the_results": {"notes": ["The optical frequencies at Γ are without the shift of the longitudinal modes, which takes none above the highest.", "The zone's boundary is listed only where a wave doubles the cell. The softest mode there has 73% of its kinetic energy on Ba and 19% on Sb, and moves the atoms mostly perpendicular to c. Ba moves furthest.", "The forces are those of its calculated antiferromagnetic order at 0 K.", "Its d or f orbitals are ordered, and how its modes split depends on which of their states the search found.", "The remaining notes are on the crystal's structure and ground state.", "The crystal lies 10 meV per atom above another structure of this formula, one built by analogy with a form of Ba₂CoIrO₆, in space group C2/m."]}, "run_times": {"this_property": ["r²SCAN+U single point (20 atoms, 108 k-points, spin-polarised): 36 s on 4 vCPUs (AMD EPYC).", "r²SCAN+U single point, 29 runs (spin-polarised): from 19 s (20 atoms, 108 k-points) to 52 s (40 atoms, 54 k-points) on 16 vCPUs (AMD EPYC), summing to 17 min.", "PBEsol+U single point, 5 runs (20 atoms, spin-polarised): from 11 s (36 k-points, light settings) to 27 s (150 k-points) on 4 vCPUs (AMD EPYC), summing to 76 s.", "PBEsol+U search for the lowest filling of the orbitals, 2 runs (20 atoms, spin-polarised, light settings): 18 s (18 k-points) and 23 s (8 k-points) on 4 vCPUs (AMD EPYC).", "PBEsol+U relaxation (20 atoms, 36 k-points, spin-polarised, 5 steps): 25 s on 4 vCPUs (AMD EPYC).", "PBEsol+U single point with band energies, 2 runs (20 atoms, 150 k-points, spin-polarised): 14 s (bands at 36 k-points) and 15 s (bands at 44 k-points) on 16 vCPUs (AMD EPYC).", "PBEsol+U single point with band energies (20 atoms, 150 k-points, bands at 7 k-points, spin-polarised): 30 s on 4 vCPUs (AMD EPYC).", "PBEsol+U DFPT permittivity and Born charges with their ground state (20 atoms, 96 k-points, further k-points of its own for the field's response, spin-polarised): 63 s on 16 vCPUs (AMD EPYC).", "phonopy, phonon spectrum and thermal properties from given force constants (10 atoms): 3 s on 4 vCPUs (Intel Xeon).", "phonopy, phonon density of states from given force constants (10 atoms): 3 s on 4 vCPUs (Intel Xeon).", "phonopy, phonon dispersion from given force constants (10 atoms): 1 s on 4 vCPUs (Intel Xeon).", "Together these used 5.2 vCPU-hours."]}}